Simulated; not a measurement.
{"formula": "CaNi2Al9", "space_group": "P6/mmm", "property": "optical response and colour of a metal", "method": {"name": "r²SCAN", "program": "dft", "known_error": "In our tests on 21 metals, its reflectance near 633 nm missed the measured one by 4 percentage points in the median, but by 19 to 28 in copper, TiN and AuAl₂, and in an earlier test by 38 in VN."}, "notes": ["The spectrum is that of independent particles, without local fields or spin–orbit coupling. The free electrons' damping isn't calculated, but taken as 0.1 eV. The transitions between bands are smeared by 0.1 eV, and their lifetimes, which would smooth peaks and dips, are left out.", "A reflectance is a flat surface's at normal incidence, and the colour is that of its mirror reflection in daylight. They and ε are means over polarisations. The film is free-standing and has that mean ε, and the sunlight is AM1.5G. The sphere is far smaller than the wavelength, and a value for a range is a mean over photon energy.", "The lowest plasmon is taken as the first energy at which ε₁ rises through zero with an ε₂ under 2, or under 5 if that zero is sharp. The strongest peak of energy loss can lie far higher. Over 8 eV ε₁ often grazes zero, so the plasmon can be many eV wide, and another zero could have counted. Its energy hasn't been tested against measurement."], "structure": {"cell": {"a": 7.846, "c": 3.863}, "sites": [["Ca", "1a", 0, 0, 0], ["Ni", "2c", "1/3", "2/3", 0], ["Al", "3f", 0.5, 0, 0], ["Al", "6m", 0.211, 0.422, 0.5]], "relaxed_in": "r²SCAN", "starting_structure": "a calculated one from the Alexandria database"}, "values": {"unscreened_plasma_energy_of_free_electrons_eV": 4.37, "least_unscreened_plasma_energy_over_polarisations_eV": 4.01, "polarisation_of_plasmon_and_onset": "along c", "lowest_plasmon_eV": 15.2, "interband_onset_eV": null, "reflectance_percent": {"450 nm": 65, "550 nm": 68, "633 nm": 63, "650 nm": 63}, "permittivity_at_633_nm": {"ε1": 2.5, "ε2": 42}, "interband_ε2": {"0.5 eV": 65, "0.75 eV": 34, "1 eV": 27, "1.25 eV": 30, "1.5 eV": 32, "2 eV": 42, "3 eV": 19, "5 eV": 5.5}, "colour_CIELAB": {"L*": 85, "a*": -3, "b*": 1, "C*": 4}, "sunlight_absorbed_by_an_opaque_piece_percent": 36, "daylight_through_a_10_nm_film_percent": 10, "width_of_hyperbolic_range_eV": 0.0, "absorption_of_a_small_sphere_in_water_um2_per_um3": {"400 to 700 nm": 9.2, "700 to 1350 nm": 3.9}, "mean_interband_ε2_from_800_to_2500_nm": 34}, "ground_state": {"method": "r²SCAN", "program": "dft", "energy_above_hull_meV_per_atom": 9, "magnetic_order": "none"}, "notes_on_the_results": {"notes": ["The free electrons' plasma energy is 4.37 eV (4.0 across c and 5.0 along c). The plasmon is given for light polarised along c, where the crystal conducts best. That polarisation's ε₁ first rises through zero at 1.01 eV, but with an ε₂ of 23 that is too damped to count as a plasmon. The lowest zero that is sharp, or has little loss, is the plasmon at 15.20 eV.", "Up to 8 eV, the mean ε₂ of the transitions between bands has a local peak of 42 at 2.0 eV. For light polarised along c, the ε₂ of the transitions between bands is already over 1 at 0.3 eV, the lowest energy that is looked at, so no onset is given. A clear window, in which it stays under 1 just above the plasmon, is looked for only where the plasmon lies under 5 eV.", "At 633 nm, by axis, ε is 3.2 + 51i across c and 1.2 + 24i along c. Depending on the polarisation, it reflects 67% across c and 56% along c, a contrast of 11 points.", "The absorption of a small sphere of it in water has no strong, clear peak between 0.5 and 5 eV, but rises to 71 μm² per μm³ by 5 eV. The sphere's plasmon needs ε₁ near −3.5 and a small ε₂.", "From 2.75 eV to 3.01 eV, ε₁ is negative for one polarisation and positive for another, and that is the widest of several such stretches. But to count as hyperbolic it has to be larger in size than ε₂ in both, and no such range is 0.05 eV wide. Within that stretch it comes nearest at 2.92 eV, where ε is −14 + 17i across c and 1.8 + 21i along c."]}, "run_times": {"this_property": ["r²SCAN single point with independent-particle optics (12 atoms, 396 k-points, 116 bands, k·p interpolation between the k-points): 76 s on 4 vCPUs (AMD EPYC)."]}}